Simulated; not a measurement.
{"formula": "BaCoSiO4", "space_group": "P6_3", "property": "relaxed structure and formation energy", "method": {"name": "r²SCAN+U (U = 2.3 eV on Co)", "program": "dft", "known_error": "On oxides and halides with a U in our tests, it missed measured formation enthalpies by 0.03 eV per atom and volumes by 1% on average. Its competing phases and elements may have used any of our builds. Put on one zero, their energies agreed within 0.13 meV per atom in nine of ten, but about one magnetic run in fifty ended in another state."}, "notes": ["A learned potential took the relaxation's first steps, and DFT finished it. No distortion of lower symmetry was looked for, except any that an order of spins or orbitals brings, so the crystal may be unstable against one.", "The hull is built from a list of measured and predicted phases of these elements, in the same method. Most of those were relaxed by a learned potential and then loosely by DFT, which in a few left the potential's cell as it was.", "The energies of the metals with a U, and of O₂, F₂ and Cl₂, each have a shift that is fitted to measured formation enthalpies.", "A label such as Ba1 counts that element's sites, in the structure's order.", "The formation energy is relative to bcc Ba, Co's fitted energy, diamond Si and O₂'s fitted energy.", "Our list of phases has no other structure of this formula, so none was compared.", "In our tests on oxides, the gap in r²SCAN with a U missed measured ones by 0.5 eV on average, and was about as often too wide as too narrow.", "r²SCAN+U can choose the wrong magnetic order, or give one to a crystal that really has none."], "caution": "Some of these results are doubtful; see the notes after them.", "structure": {"cell": {"a": 9.136, "c": 8.683}, "sites": [["Ba", "2a", 0, 0, 0], ["Ba", "2b", "1/3", "2/3", 0.0322], ["Ba", "2b", "1/3", "2/3", 0.538], ["Co", "6c", 0.0132, 0.3279, 0.2219], ["Si", "6c", 0.013, 0.3414, 0.8245], ["O", "6c", 0.0729, 0.3468, 1.0028], ["O", "6c", 0.0852, 0.2367, 0.7289], ["O", "6c", 0.0951, 0.5371, 0.7673], ["O", "6c", 0.1929, 0.7592, 0.3119]], "relaxed_in": "r²SCAN+U (U = 2.3 eV on Co)", "before_relaxation": {"source": "a calculated one from the Materials Project", "space_group": "P6_3", "cell": {"a": 9.229, "c": 8.789}, "sites": [["Ba", "2a", 0, 0, 0], ["Ba", "2b", "1/3", "2/3", 0.0301], ["Ba", "2b", "1/3", "2/3", 0.5322], ["Co", "6c", 0.0113, 0.3285, 0.2177], ["Si", "6c", 0.0114, 0.3404, 0.8203], ["O", "6c", 0.069, 0.3469, 0.9996], ["O", "6c", 0.0863, 0.2358, 0.7282], ["O", "6c", 0.0952, 0.5359, 0.7614], ["O", "6c", 0.1944, 0.7604, 0.3049]]}}, "values": {"formation_energy_eV_per_atom": -2.733, "energy_above_hull_meV_per_atom": 17, "band_gap_eV": 3.6, "gap_is_direct": true, "least_direct_gap_eV": 3.6, "density_g_per_cm3": 4.58, "volume_Å3_per_atom": 14.94, "magnetic_order": "antiferromagnetic", "kind_of_order_is_decided_in_this_method": false, "net_moment_μB_per_formula_unit": 0.0, "dimensions_of_bonding": 3, "is_polar": true, "nearest_neighbours_Å": {"Si–O": 1.63, "Co–O": 1.96, "Ba–O": 2.7}, "neighbours": {"Ba1 and Ba2": "9 O at 2.70 to 3.06 Å", "Ba3": "6 O (3 at 2.70 and 3 at 2.74 Å) [3 more O at 3.66 Å]", "Co": "4 O (3 at 1.96 and 1 at 1.97 Å) [CoO₄, with angles of 99, 110, 111 and 125°]", "Si": "4 O at 1.63 Å [SiO₄ tetrahedron, angles 106 to 113°]", "O1, O2 and O3": "1 Si at 1.63 Å, 1 Co at 1.96 to 1.97 Å (Si–O–Co 121 to 147°) and 2 Ba at 2.70 to 3.02 Å", "O4": "1 Si at 1.63 Å, 1 Co at 1.96 Å (Si–O–Co 120°) and 2 Ba at 2.70 and 3.06 Å"}, "shortest_distances_of_other_pairs_Å": {"Co–Si": 3.13, "Ba–Si": 3.42, "Ba–Co": 3.43}, "lowest_mixture_of_other_formulas": [{"formula": "Ba2CoSi2O7", "space_group": "C2/c", "share_of_atoms": 0.857, "formation_energy_eV_per_atom": -3.003}, {"formula": "CoO", "space_group": "P6_3mc", "share_of_atoms": 0.143, "formation_energy_eV_per_atom": -1.233, "structure_is_from": "the Materials Project"}], "energy_above_that_mixture_meV_per_atom": 17}, "notes_on_the_results": {"notes": ["Through their 9 O, Ba1 and Ba2 each share faces with 2 Ba, edges with 3 Co and 3 Si, and corners with 3 Ba, 3 Co and 3 Si. Through its 6 O, Ba3 shares faces with 2 Ba, and corners with 6 Co and 6 Si. Through its 4 O, Co shares edges with 2 Ba, and corners with 4 Ba and 4 Si. Through its 4 O, Si shares edges with 2 Ba, and corners with 4 Ba and 4 Co.", "The CoO in the mixture lies 4 meV per atom below its usual form, which is in space group Fm-3m (COD 1533087).", "The relaxed crystal is itself among the listed phases, one from the Materials Project, and the Materials Project or the COD lists a sample in its space group.", "The magnetic order is undecided, since the lowest states are too close to rank with confidence.", "Occupations of the d shells' natural orbitals, out of 1 for each spin, with U = 2.3 eV on Co: Co, majority 1.00 × 2, 0.99 × 3 and minority 0.99 × 2, 0.11, 0.09 × 2.", "The electrons with a U may settle in several states, and this is the lowest that a search found in this cell.", "The band gap is direct, at Γ."]}, "run_times": {"relaxation_and_ground_state": ["The learned potential PET-OMat, first guess at the structure, which DFT may not use (42 atoms): 13 s on 4 vCPUs (AMD EPYC).", "r²SCAN+U single point, 25 runs (spin-polarised): from 21 s (42 atoms, 3×3×3 k-mesh) to 2.6 min (42 atoms, 80 k-points) on 16 vCPUs (AMD EPYC), summing to 23 min.", "r²SCAN+U single point (42 atoms, 3×3×3 k-mesh, light settings): 29 s on 4 vCPUs (AMD EPYC).", "r²SCAN+U search for the lowest filling of the orbitals (42 atoms, 2×2×2 k-mesh, spin-polarised, light settings): 3.4 min on 4 vCPUs (AMD EPYC).", "r²SCAN+U search for the lowest filling of the orbitals (42 atoms, 2×2×2 k-mesh, spin-polarised, light settings): 31 s on 16 vCPUs (AMD EPYC).", "r²SCAN+U relaxation (42 atoms, 3×3×3 k-mesh, spin-polarised, 5 steps): 49 s on 16 vCPUs (AMD EPYC).", "r²SCAN+U single point with band energies, 2 runs (42 atoms, 80 k-points, spin-polarised): 2.1 min (bands at 10 k-points) and 5.1 min (bands at 140 k-points) on 16 vCPUs (AMD EPYC).", "Together these used 8.7 vCPU-hours."]}}